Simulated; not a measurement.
{"formula": "SrZn2InSn", "space_group": "I4mm", "property": "orbital make-up of the electronic states", "method": {"name": "r²SCAN, with Löwdin's projections of the states", "program": "our DFT code", "known_error": "In our tests on 61 crystals, our DFT code and VASP agreed within 0.05 eV on a centre and 1 point on a share nine times in ten, but another choice of orbitals often changes a share by 10 to 60% of itself, and typically moves a centre by 0.1 eV, or by 0.3 for an early metal's d and 0.7 for a metal's p."}, "notes": ["Our DFT code projects the states on free atoms' orbitals, made orthogonal by Löwdin's method, and our own script averages over energy, so counts and shares are approximate.", "A shell's centre is the mean energy of the middle 80% of its filled states, over all its element's atoms, and its marks are the means around their 10% and 90% points. Its count includes its share of the bonds, so a formally empty shell has one too.", "In our tests against measurement (in arXiv:1505.05245 and arXiv:2007.11150), r²SCAN put the d states of Zn and Cd 1.6 to 3.2 eV too high.", "Energies are from the Fermi level, and states are counted down to −17 eV. A shell may have gaps between its marks, so its centre is a mean and needn't be a level. Weight in a distant band can pull a mark far out, and the centre too.", "Densities of states are of both spins, and are converged to about 5%, except beside narrow peaks and in dips. Those at the Fermi level are averaged over about 0.1 eV, so beside a steep edge they take in its tail.", "The rest of the states lies in shells that aren't named, such as most elements' outer s, or in no orbital, as between the atoms. Most metals' empty p shells aren't projected on, so their neighbours' counts and shares take in part of that weight.", "The empty d shell of Sr is projected on for the shares, and not for the counts.", "The d shell of Sr is wide enough to take in part of the neighbours' states, so its weight at the Fermi level can be too high.", "These states are calculated without spin–orbit coupling, which would split In 5p and Sn 5p."], "structure": {"cell": {"a": 4.541, "c": 11.777}, "sites": [["Sr", "2a", 0, 0, 0], ["Zn", "4b", 0, 0.5, 0.2482], ["In", "2a", 0, 0, 0.6223], ["Sn", "2a", 0, 0, 0.3794]], "relaxed_in": "r²SCAN", "starting_structure": "a calculated one from the Open Quantum Materials Database"}, "values": {"filled_shells": {"Zn 3d": {"electrons_per_atom": 10.0, "centre_eV": -7.63, "lower_mark_eV": -7.9, "upper_mark_eV": -7.4}, "In 5s": {"electrons_per_atom": 1.5, "centre_eV": -5.96, "lower_mark_eV": -8.6, "upper_mark_eV": -2.3}, "In 5p": {"electrons_per_atom": 3.1, "centre_eV": -2.55, "lower_mark_eV": -6.5, "upper_mark_eV": -0.6}, "Sn 5s": {"electrons_per_atom": 1.6, "centre_eV": -7.68, "lower_mark_eV": -9.4, "upper_mark_eV": -3.1}, "Sn 5p": {"electrons_per_atom": 3.8, "centre_eV": -2.62, "lower_mark_eV": -5.9, "upper_mark_eV": -0.8}}, "states_at_the_fermi_level_per_eV_per_atom": 0.23, "mean_states_per_eV_per_atom_in_ranges_from_the_fermi_level": {"−1.5 to 0 eV": 0.37, "−0.3 to 0 eV": 0.25, "0 to 0.3 eV": 0.21, "0 to 1.5 eV": 0.3}, "shares_at_the_fermi_level_percent": {"In 5p": 31, "Sr 4d": 22, "Sn 5p": 22, "In 5s": 2, "Sn 5s": 2, "Zn 3d": 1, "the rest": 20}, "states_at_the_fermi_level_per_eV_per_atom_of_its_element": {"Sr 4d": 0.24, "Zn 3d": 0.007, "In 5s": 0.026, "In 5p": 0.35, "Sn 5s": 0.02, "Sn 5p": 0.24}}, "ground_state": {"method": "r²SCAN", "program": "our DFT code", "energy_above_hull_meV_per_atom": 41, "magnetic_order": "none"}, "notes_on_the_results": {"notes": ["Within 1.5 eV of the Fermi level the density of states, per eV and atom and averaged over about 0.1 eV, is highest (0.59) at the lower end of that range. Within 1.5 eV of the Fermi level it is lowest (0.19) at +0.30 eV."]}, "run_times": {"this_property": ["Our DFT code, r²SCAN single point with density of states, 2 runs (5 atoms, 9×9×9 k-mesh, 16×16×16 k-mesh for the density of states): 21 to 28 s each on 16 vCPUs (AMD EPYC).", "Of these, the runs added for the analysis of the shells (methods run: r²SCAN) used 5.6 vCPU-minutes.", "Of these, the runs added for the analysis of the Fermi level (methods run: r²SCAN) used 7.5 vCPU-minutes.", "A calculation may also rest on runs that weren't added for it."]}}